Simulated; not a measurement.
{"formula": "SrSiN2", "space_group": "P2_1/c", "property": "relaxed structure and formation energy", "method": {"name": "r²SCAN", "program": "dft", "known_error": "On compounds other than oxides and halides in our tests, it missed measured formation enthalpies by 0.06 eV per atom and volumes by 1.6% on average. Its competing phases and elements may have used one too. Put on one zero, their energies agreed within 0.13 meV per atom in nine of ten, but about one magnetic run in fifty ended in another state."}, "notes": ["A learned potential took the relaxation's first steps, and DFT finished it. No distortion of lower symmetry was looked for, except any that an order of spins or orbitals brings, so the crystal may be unstable against one.", "The hull is built from a list of measured and predicted phases of these elements, in the same method. Most of those were relaxed by a learned potential and then loosely by DFT, which in a few left the potential's cell as it was.", "A label such as N1 counts that element's sites, in the structure's order.", "The formation energy is relative to fcc Sr (ferromagnetic in r²SCAN, unlike the real metal; the moments lower that metal by about 8 meV per Sr atom), diamond Si and N₂ molecules.", "The gap in r²SCAN is typically 20 to 30% too narrow, by our tests."], "structure": {"cell": {"a": 5.995, "b": 7.273, "c": 5.509, "beta": 113.49}, "sites": [["Sr", "4e", 0.1617, 0.0707, 0.3241], ["Si", "4e", 0.3926, 0.6413, 0.4343], ["N", "4e", 0.2819, 0.7274, 0.1188], ["N", "4e", 0.2932, 0.0899, 0.9162]], "relaxed_in": "r²SCAN", "before_relaxation": {"source": "a measured one from the Crystallography Open Database", "space_group": "P2_1/c", "cell": {"a": 5.981, "b": 7.321, "c": 5.504, "beta": 113.52}, "sites": [["Sr", "4e", 0.1612, 0.0738, 0.3245], ["Si", "4e", 0.3951, 0.6419, 0.4318], ["N", "4e", 0.2846, 0.7244, 0.1138], ["N", "4e", 0.2917, 0.0877, 0.9159]]}}, "values": {"formation_energy_eV_per_atom": -1.391, "energy_above_hull_meV_per_atom": 0, "cohesive_energy_eV_per_atom": 5.4, "band_gap_eV": 3.4, "gap_is_direct": false, "least_direct_gap_eV": 3.54, "density_g_per_cm3": 4.33, "volume_Å3_per_atom": 13.77, "magnetic_order": "none", "dimensions_of_bonding": 3, "is_polar": false, "nearest_neighbours_Å": {"Si–N": 1.71, "Sr–N": 2.58}, "neighbours": {"Sr": "8 N at 2.58 to 3.16 Å and 1 Si at 3.09 Å [1 more N at 3.42 Å]", "Si": "4 N (2 at 1.71 and 2 at 1.77 Å) and 1 Si at 2.38 Å [SiN₄ tetrahedron, angles 96 to 117°]", "N1": "2 Si at 1.71 Å (136° apart) and 4 Sr at 2.63 to 3.16 Å", "N2": "2 Si at 1.77 Å (84° apart) and 4 Sr at 2.58 to 3.04 Å"}, "shortest_distances_of_other_pairs_Å": {"Sr–Sr": 3.4}, "lowest_mixture_of_other_formulas": [{"formula": "Sr2Si5N8", "space_group": "Pmn2_1", "share_of_atoms": 0.536, "formation_energy_eV_per_atom": -1.392, "structure_is_from": "the Materials Project"}, {"formula": "Sr5Si2N6", "space_group": "C2/c", "share_of_atoms": 0.464, "formation_energy_eV_per_atom": -1.197, "structure_is_from": "the Materials Project"}], "energy_above_that_mixture_meV_per_atom": -90}, "measured": ["Measured at an unlisted temperature: a = 5.981 Å, b = 7.321 Å, c = 5.504 Å and β = 113.52° (Gál et al., Inorganic Chemistry 43, 3998, 2004; COD 4343851). The relaxed volume is 0.3% smaller. In the measured cell, the relaxed fractional coordinates put every atom within 0.05 Å of its measured place.", "The measured optical gap is about 4.2 eV, at an unstated temperature, taken here to be of the form with space group P2_1/c (Duan et al., Chemistry of Materials, 2008).", "Measured: volume 13.81 Å³/atom (diffraction).", "Measured: volume 13.71 Å³/atom (150 K, diffraction)."], "notes_on_the_results": {"notes": ["Through its 8 N, Sr shares faces with 6 Sr and 1 Si, edges with 3 Si, and corners with 4 Sr and 7 Si. Through its 4 N, Si shares a face with 1 Sr, edges with 3 Sr and 1 Si, and corners with 7 Sr and 2 Si (Si–N–Si 136°).", "Another structure of this formula, one built by analogy with a form of BaSiN₂, in space group Cmce, lies 1 meV per atom above the crystal, which counts as a tie, and has nearly the same volume.", "The relaxed crystal is itself among the listed phases, one from the Materials Project, and the Materials Project or the COD lists a sample in its space group.", "No moments survive from a start with parallel spins.", "The band gap is indirect, from the zone-boundary point k = (0.5, 0, 0) to Γ. The least direct gap lies at Γ. Here k is in the reciprocal axes of the conventional cell."]}, "run_times": {"relaxation_and_ground_state": ["r²SCAN single point, 2 runs (16 atoms): 10 s (180 k-points) and 14 s (48 k-points, spin-polarised) on 4 vCPUs.", "r²SCAN relaxation (16 atoms, 48 k-points, 7 steps): 14 s on 4 vCPUs (Intel Xeon 6975P-C).", "r²SCAN single point with band energies (16 atoms, 48 k-points, bands at 103 k-points): 6 s on 16 vCPUs (AMD EPYC).", "r²SCAN single point with band energies (16 atoms, 48 k-points, bands at 20 k-points): 12 s on 4 vCPUs (AMD EPYC).", "Together these used 4.9 vCPU-minutes."]}}